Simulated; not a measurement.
{"formula": "MnSO4·H2O", "space_group": "C2/c", "property": "magnetic ordering temperature, exchange couplings and magnons", "method": {"name": "r²SCAN+U (U = 1.7 eV on Mn) fit to collinear orders' energies, with a classical Monte Carlo", "program": "The DFT code and UppASD 6.0.2", "known_error": "On oxides and fluorides with a U it was mostly too low, and came within a quarter of the measured ordering temperature for 7 of 9 in our first test but only 1 of 11 in a second, where it gave 0.1 to 2 times the measured one, and it was far too high for a ferromagnetic iodide."}, "notes": ["The couplings are from the energies of collinear orders, with the relaxed crystal held. 16 runs were made, in cells of up to 36 atoms. The k-meshes have 24 to 48 points.", "The magnons are from linear spin-wave theory without anisotropy.", "The Curie–Weiss temperature is much rougher than an ordering temperature, and can have the wrong sign where couplings compete.", "A coupling's neighbours are the number of such pairs that an atom of its first site has, on average.", "With the same couplings, quantum spins S would have mean-field and Curie–Weiss temperatures (S + 1)/S times as large as these classical ones.", "With a U the couplings and magnons may still be too strong. Classical spins order too low, which can hide that in the temperature.", "The remaining notes are on the crystal's structure and ground state.", "In our tests on oxides of divalent Mn or Ni, the gap in r²SCAN with a U was mostly too narrow, by up to 1.8 eV.", "r²SCAN+U can choose the wrong magnetic order, or give one to a crystal that really has none."], "structure": {"cell": {"a": 6.924, "b": 7.915, "c": 7.806, "beta": 115.56}, "sites": [["Mn", "4c", 0.25, 0.25, 0], ["H", "8f", 0.09, 0.0341, 0.7111], ["S", "4e", 0, 0.4107, 0.25], ["O", "4e", 0, 0.8935, 0.25], ["O", "8f", 0.0186, 0.3047, 0.1032], ["O", "8f", 0.193, 0.4791, 0.8365]], "relaxed_in": "r²SCAN+U (U = 1.7 eV on Mn)", "starting_structure": "a measured one from the Crystallography Open Database"}, "values": {"neel_temperature_K": 15, "mean_field_temperature_K": 23, "curie_weiss_temperature_K": -25, "model_keeps_the_order": true, "magnon_bandwidth_meV": 2.5, "fastest_magnon_speed_km_per_s": 1.2, "slowest_magnon_speed_km_per_s": 0.77, "mean_spins_with_what_they_induce_μB": {"Mn": 5.0}, "chief_couplings": [{"pair": "Mn–Mn", "distance_Å": 3.94, "neighbours": 2, "spins": "opposed", "J_meV": -1.73}, {"pair": "Mn–Mn", "distance_Å": 5.26, "neighbours": 2, "spins": "opposed", "J_meV": -0.96}, {"pair": "Mn–Mn", "distance_Å": 5.26, "neighbours": 2, "spins": "opposed", "J_meV": -0.02}, {"pair": "Mn–Mn", "distance_Å": 5.56, "neighbours": 4, "spins": "parallel", "J_meV": -0.08}, {"pair": "Mn–Mn", "distance_Å": 6.24, "neighbours": 2, "spins": "opposed", "J_meV": -0.38}, {"pair": "Mn–Mn", "distance_Å": 6.92, "neighbours": 2, "spins": "parallel", "J_meV": -0.01}]}, "measured": ["The measured magnetic order is antiferromagnetic, by magnetisation measurements, on a powder (Allain et al., Journal of Applied Physics, 1968).", "A real order can be non-collinear, or repeat over a longer distance than any of the few arrangements that are calculated.", "Measured: Curie-Weiss temperature -26 K (powder, magnetic susceptibility).", "Measured: Néel temperature 16 K (magnetic susceptibility)."], "ground_state": {"method": "r²SCAN+U", "program": "dft", "energy_above_hull_meV_per_atom": 0, "magnetic_order": "antiferromagnetic"}, "notes_on_the_results": {"notes": ["They are fitted to E = −Σ J e·e over pairs of unit vectors, so a positive J favours parallel spins. There are 7 couplings, out to 7.8 Å, which take in those of longer bonds. Of the couplings, 1 is too small to tell from none, and taken as none. The fit has no separate term for one bond within that reach. The fit misses the energies by 0.00 meV per spin, where those energies span 6.2 meV per spin.", "All of one atom's couplings add up to: Mn +5.84 meV. In such a sum each counts as positive where it favours this order. In the model, parallel spins lie 6.2 meV per spin above this order, with the structure held.", "In the model this order is stable against every small turn, so no spiral, canting or other order lies lower."]}, "run_times": {"this_property": ["r²SCAN+U single point, 15 runs (spin-polarised): from 6 s (18 atoms, 48 k-points) to 14 s (36 atoms, 30 k-points) on 16 vCPUs (AMD EPYC), summing to 2.5 min.", "r²SCAN+U single point (18 atoms, 48 k-points, spin-polarised): 8 s on 4 vCPUs (AMD EPYC).", "UppASD, classical Heisenberg Monte Carlo temperature scan with the model's ground state and spin waves (4 spins and 28 couplings per cell, supercells of some thousands of spins): 22 s on 16 vCPUs (AMD EPYC).", "Together these used 47 vCPU-minutes."]}}